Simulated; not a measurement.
{"material": "amorphous PTaO₅ on monolayer WSe₂", "family": "amorphous insulators on monolayer channels", "design": {"channel": "WSe2", "host": "P", "guest": "Ta", "share": 0.5, "nitrogen": 0}, "what": "one periodic stack of amorphous PTaO₅ and monolayer WSe₂, with two interfaces", "formula": "Ta18W12H8O94P18Se24", "method": "A stack is periodic, with one perfect trigonal prismatic sheet of 12 formula units between the two faces of a film of the insulator. The film was melted and quenched alone by the learned potential PET-MAD, with every mass set to 25 u, and four hydrogens on each face, which extra anions balance (two H₂O in an oxide). Restraints kept it within 21 Å, the anions apart, and each hydrogen on an anion near its face. That potential, with D3's dispersion, laid the sheet on the film and set the stack's height. Then r²SCAN+rVV10 relaxed its atoms for up to about eight steps at Γ, and r²SCAN at one other k-point lined up the sheet and the film's middle by the potentials at their atoms. The insulator's edges are medians over 6 cells of the glass alone, which PET-MAD quenched and r²SCAN relaxed. They are from PBE0 with 1/ε∞ of exact exchange, in one snapshot of PET-MAD's zero-point and 300 K vibrations. The sheet is cut from the 2H crystal, as r²SCAN+rVV10 relaxes that. Its edges are the free sheet's in HSE06, each moved as spin–orbit coupling moves r²SCAN's. The code is our DFT code, but for the crystal, the spin–orbit shifts and the glass's ε∞, which are VASP's.", "check_against_measurements": {"summary": "This method failed its check, against 20 barriers for holes by photoemission on MoS₂ and WS₂ of one or more layers. A change of insulator was 1.31 eV off (root mean square), where 0.5 was allowed and predicting no change gives 1.28. The values were 1.0 eV off, and the worst, one each of TiO₂ and ZnO, 2.5 eV. Three changes of channel on silica were 0.95 eV off, against 0.57. Six conduction edges by internal photoemission were from 0.4 eV too low to 1.4 eV too high. These figures are from before hydrogen was tethered to the anions in the melt. The channel's gap, which the barrier for electrons subtracts, is unchecked, as are the density, the permittivity and the bonds.", "properties": {}}, "caveats": ["The barriers rest on the dipoles of the film's faces, which the potential and the assumed amount of hydrogen set, and the standard errors leave that out. The potential feels no long-range field, and nothing keeps a film unpolarised. So a stack's barriers are for the film's middle, between faces whose own can differ by 2 eV. An insulator that is grown on a sheet may meet it quite differently, and its screening of the sheet's gap isn't included.", "A stack has a gap if r²SCAN gives it over 0.3 eV at its one k-point. The others are averaged in, and the mean is unsound if they are the majority.", "By our own rule, a cell is partly crystallised if its cations' strongest Bragg peak is over half a perfect crystal's. Glassy ones have 0.15 to 0.4 of it, and some lie between.", "The hybrid's gaps of these glasses can miss those of real films by about 2 eV either way. Silica's is 9.9 eV against a measured 8.9 (Afanas'ev and Stesmans, 2000).", "The quick quench leaves defects in some films, such as molecules of water, or silicon with under four anions."], "this_stack": {"electron_barrier_ev": 0.049, "hole_barrier_ev": 4.592, "r2scan_gap_at_one_k_point_ev": 0.688}, "mean_of_all_stacks": {"electron_barrier_ev": 0.126, "hole_barrier_ev": 4.515, "percent_with_a_gap": 87.5}, "partly_crystallised": false, "strongest_bragg_peak_of_the_cations": 0.204, "closest_pair_across_without_hydrogen": {"atoms": "Se–O", "angstrom": 3.06}, "hydrogens_on_no_anion": 0, "quench_ps": 14.4, "structure_from_learned_potential": {"lattice_angstrom": [[11.424, 0.0, 0.0], [-5.712, 9.894, 0.0], [0.0, 0.0, 26.58]], "sites_fractional": [["W", 0.1633, 0.6704, 0.0672], ["Se", 0.8293, 0.3366, 0.004], ["Se", 0.8293, 0.3355, 0.1286], ["W", 0.3301, 0.0037, 0.0676], ["Se", 0.997, 0.6703, 0.0048], ["Se", 0.9963, 0.6694, 0.1297], ["W", 0.1641, 0.1703, 0.0667], ["Se", 0.831, 0.8366, 0.0046], ["Se", 0.8303, 0.8374, 0.1293], ["W", 0.3316, 0.5031, 0.0665], ["Se", 0.9974, 0.1695, 0.0038], ["Se", 0.9973, 0.1716, 0.1285], ["W", 0.4966, 0.8364, 0.0676], ["Se", 0.1641, 0.504, 0.0042], ["Se", 0.1646, 0.5026, 0.1282], ["W", 0.4965, 0.3361, 0.0668], ["Se", 0.1637, 0.0027, 0.0049], ["Se", 0.1628, 0.0041, 0.13], ["W", 0.6638, 0.6703, 0.0671], ["Se", 0.3304, 0.336, 0.0038], ["Se", 0.3305, 0.3367, 0.1289], ["W", 0.8309, 0.0035, 0.0668], ["Se", 0.4977, 0.6706, 0.0046], ["Se", 0.4967, 0.6693, 0.1296], ["W", 0.6622, 0.1701, 0.0667], ["Se", 0.3301, 0.8367, 0.0052], ["Se", 0.3299, 0.8366, 0.1301], ["W", 0.8298, 0.5028, 0.067], ["Se", 0.4954, 0.169, 0.0042], ["Se", 0.497, 0.1706, 0.1299], ["W", 0.9969, 0.8367, 0.0673], ["Se", 0.6636, 0.5034, 0.0045], ["Se", 0.6632, 0.503, 0.1295], ["W", 0.996, 0.3362, 0.0661], ["Se", 0.6629, 0.0031, 0.005], ["Se", 0.6643, 0.0041, 0.1296], ["O", 0.9029, 0.596, 0.7771], ["P", 0.8753, 0.9533, 0.457], ["O", 0.6741, 0.7985, 0.8107], ["O", 0.8205, 0.9833, 0.5063], ["Ta", 0.3425, 0.9141, 0.8145], ["O", 0.0806, 0.1586, 0.5429], ["Ta", 0.187, 0.1216, 0.8203], ["Ta", 0.0393, 0.3137, 0.5447], ["O", 0.952, 0.6892, 0.4323], ["O", 0.1289, 0.3028, 0.7037], ["Ta", 0.3721, 0.445, 0.3836], ["Ta", 0.6308, 0.9294, 0.6558], ["Ta", 0.8916, 0.0133, 0.5739], ["O", 0.2843, 0.9961, 0.3559], ["O", 0.1953, 0.6889, 0.3774], ["O", 0.6864, 0.2238, 0.5765], ["O", 0.9521, 0.8929, 0.5722], ["P", 0.3434, 0.8069, 0.6946], ["Ta", 0.2757, 0.049, 0.6464], ["O", 0.2217, 0.4481, 0.5224], ["Ta", 0.9216, 0.4221, 0.292], ["Ta", 0.0795, 0.5999, 0.7557], ["O", 0.0889, 0.4375, 0.4061], ["O", 0.9235, 0.6849, 0.5259], ["O", 0.99, 0.0041, 0.8074], ["P", 0.3567, 0.1248, 0.3884], ["O", 0.5898, 0.2759, 0.476], ["O", 0.8611, 0.8572, 0.2471], ["O", 0.3708, 0.2519, 0.3663], ["O", 0.1307, 0.3401, 0.6139], ["O", 0.3976, 0.8795, 0.7436], ["O", 0.7441, 0.0267, 0.8221], ["Ta", 0.7985, 0.0747, 0.3514], ["P", 0.9087, 0.5579, 0.655], ["P", 0.0663, 0.2998, 0.4223], ["O", 0.3361, 0.0964, 0.7156], ["O", 0.9802, 0.1931, 0.3858], ["O", 0.4985, 0.1301, 0.3902], ["O", 0.6605, 0.1147, 0.6635], ["O", 0.6942, 0.4367, 0.5524], ["O", 0.2165, 0.7735, 0.5534], ["Ta", 0.4453, 0.9735, 0.3321], ["O", 0.3473, 0.597, 0.3534], ["O", 0.1964, 0.714, 0.8039], ["O", 0.2247, 0.6637, 0.7048], ["P", 0.448, 0.1936, 0.7555], ["O", 0.0127, 0.8467, 0.9045], ["O", 0.8351, 0.8024, 0.4666], ["O", 0.1067, 0.9014, 0.6418], ["O", 0.992, 0.1042, 0.2376], ["O", 0.3568, 0.8772, 0.4725], ["O", 0.652, 0.8637, 0.8978], ["O", 0.7948, 0.9556, 0.4129], ["O", 0.2412, 0.2184, 0.241], ["O", 0.5459, 0.9772, 0.5939], ["O", 0.3647, 0.2365, 0.7904], ["P", 0.0589, 0.2835, 0.7571], ["Ta", 0.0272, 0.5716, 0.4157], ["P", 0.275, 0.7557, 0.502], ["P", 0.2567, 0.6491, 0.3335], ["O", 0.4933, 0.0708, 0.2787], ["O", 0.0558, 0.4155, 0.7674], ["O", 0.8658, 0.4266, 0.4444], ["O", 0.294, 0.1033, 0.4416], ["O", 0.4565, 0.7814, 0.6711], ["O", 0.605, 0.9717, 0.3508], ["O", 0.9843, 0.0988, 0.6452], ["O", 0.5701, 0.3013, 0.7324], ["P", 0.8869, 0.9904, 0.2712], ["O", 0.1477, 0.2705, 0.7961], ["Ta", 0.6394, 0.4701, 0.3072], ["P", 0.8577, 0.6791, 0.4753], ["Ta", 0.1976, 0.0948, 0.5023], ["O", 0.1224, 0.9071, 0.5015], ["O", 0.7611, 0.0066, 0.2762], ["O", 0.3447, 0.7863, 0.3059], ["P", 0.7786, 0.3828, 0.5733], ["P", 0.5838, 0.1163, 0.614], ["Ta", 0.6935, 0.2938, 0.4183], ["O", 0.2341, 0.2021, 0.6489], ["O", 0.867, 0.25, 0.3138], ["O", 0.7923, 0.4243, 0.6314], ["O", 0.2364, 0.0343, 0.5716], ["O", 0.9259, 0.0039, 0.3273], ["O", 0.4738, 0.5397, 0.5257], ["P", 0.3229, 0.3524, 0.2656], ["O", 0.7577, 0.4076, 0.2742], ["O", 0.9216, 0.1557, 0.7529], ["O", 0.3653, 0.2579, 0.5231], ["O", 0.6766, 0.3961, 0.3677], ["O", 0.4906, 0.862, 0.8325], ["O", 0.8371, 0.6226, 0.6874], ["O", 0.7292, 0.9334, 0.7124], ["O", 0.4767, 0.3952, 0.2643], ["O", 0.2026, 0.3069, 0.4272], ["O", 0.4698, 0.0956, 0.7919], ["P", 0.6301, 0.8863, 0.8415], ["O", 0.3688, 0.692, 0.5215], ["O", 0.7498, 0.1738, 0.4032], ["O", 0.7528, 0.6385, 0.2916], ["O", 0.0667, 0.766, 0.7268], ["O", 0.9946, 0.2734, 0.4753], ["O", 0.314, 0.4685, 0.2352], ["O", 0.7261, 0.8915, 0.6097], ["P", 0.9152, 0.7036, 0.738], ["O", 0.9476, 0.5301, 0.35], ["O", 0.3473, 0.9304, 0.8858], ["O", 0.32, 0.8924, 0.6571], ["O", 0.0281, 0.0415, 0.4559], ["O", 0.1487, 0.546, 0.2976], ["P", 0.117, 0.2313, 0.6507], ["O", 0.2095, 0.9642, 0.8104], ["O", 0.1488, 0.6373, 0.4765], ["O", 0.2752, 0.3638, 0.3187], ["P", 0.3625, 0.5583, 0.5018], ["O", 0.4671, 0.4105, 0.4395], ["O", 0.7165, 0.5615, 0.4711], ["O", 0.4728, 0.1481, 0.6229], ["O", 0.9149, 0.4111, 0.5531], ["O", 0.9835, 0.4403, 0.2239], ["O", 0.8812, 0.1783, 0.5748], ["O", 0.9734, 0.5071, 0.6916], ["O", 0.3693, 0.5643, 0.445], ["O", 0.9942, 0.6526, 0.6148], ["O", 0.8578, 0.7938, 0.7492], ["Ta", 0.5337, 0.401, 0.4993], ["Ta", 0.8296, 0.9545, 0.7744], ["O", 0.5374, 0.5243, 0.3531], ["Ta", 0.0825, 0.828, 0.569], ["O", 0.2004, 0.1402, 0.8852], ["H", 0.8146, 0.7686, 0.2678], ["H", 0.27, 0.5052, 0.2563], ["H", 0.0964, 0.1459, 0.2416], ["H", 0.0787, 0.4825, 0.217], ["H", 0.0551, 0.9441, 0.9036], ["H", 0.9748, 0.8178, 0.8715], ["H", 0.284, 0.9522, 0.9013], ["H", 0.6307, 0.9134, 0.9226]]}, "structure_after_r2scan": {"lattice_angstrom": [[11.424, 0.0, 0.0], [-5.712, 9.894, 0.0], [0.0, 0.0, 26.58]], "sites_fractional": [["W", 0.1678, 0.6611, 0.064], ["Se", 0.834, 0.3272, 0.0004], ["Se", 0.833, 0.3258, 0.1259], ["W", 0.3353, 0.9936, 0.0642], ["Se", 0.0016, 0.6602, 0.0011], ["Se", 0.0005, 0.6598, 0.127], ["W", 0.1682, 0.1612, 0.0635], ["Se", 0.8357, 0.8271, 0.0008], ["Se", 0.835, 0.8274, 0.1265], ["W", 0.336, 0.4935, 0.0637], ["Se", 0.0017, 0.1603, 0.0002], ["Se", 0.002, 0.1618, 0.1262], ["W", 0.5, 0.8252, 0.0644], ["Se", 0.1685, 0.4943, 0.0011], ["Se", 0.1687, 0.4937, 0.1256], ["W", 0.5012, 0.3267, 0.0636], ["Se", 0.1688, 0.9937, 0.0015], ["Se", 0.1678, 0.9942, 0.1268], ["W", 0.6683, 0.6609, 0.0638], ["Se", 0.3351, 0.3271, 0.0006], ["Se", 0.3351, 0.3266, 0.1264], ["W", 0.8363, 0.994, 0.0637], ["Se", 0.5014, 0.66, 0.0011], ["Se", 0.5016, 0.6596, 0.1271], ["W", 0.6668, 0.1611, 0.0635], ["Se", 0.3345, 0.8264, 0.0015], ["Se", 0.3344, 0.8268, 0.1273], ["W", 0.8347, 0.4936, 0.0637], ["Se", 0.4999, 0.1598, 0.0007], ["Se", 0.5015, 0.1608, 0.127], ["W", 0.0013, 0.8265, 0.0639], ["Se", 0.668, 0.494, 0.0009], ["Se", 0.668, 0.4937, 0.1266], ["W", 0.0002, 0.3262, 0.0632], ["Se", 0.667, 0.9931, 0.0022], ["Se", 0.6686, 0.9942, 0.1264], ["O", 0.9001, 0.5975, 0.7773], ["P", 0.8721, 0.9561, 0.4594], ["O", 0.6687, 0.807, 0.8086], ["O", 0.8199, 0.9873, 0.5091], ["Ta", 0.3418, 0.9201, 0.8159], ["O", 0.0788, 0.1615, 0.5444], ["Ta", 0.1885, 0.1257, 0.8181], ["Ta", 0.0382, 0.3178, 0.5459], ["O", 0.9496, 0.6927, 0.4334], ["O", 0.13, 0.3067, 0.705], ["Ta", 0.371, 0.449, 0.3835], ["Ta", 0.6262, 0.9331, 0.6559], ["Ta", 0.891, 0.0167, 0.5766], ["O", 0.2817, 0.9969, 0.3572], ["O", 0.1933, 0.6931, 0.3781], ["O", 0.6878, 0.2277, 0.5755], ["O", 0.9495, 0.8947, 0.5752], ["P", 0.3434, 0.8124, 0.6954], ["Ta", 0.2778, 0.0551, 0.6462], ["O", 0.2208, 0.4526, 0.5241], ["Ta", 0.9232, 0.4223, 0.2916], ["Ta", 0.0778, 0.6057, 0.7568], ["O", 0.0869, 0.4398, 0.4075], ["O", 0.9217, 0.6869, 0.5273], ["O", 0.9927, 0.0099, 0.8022], ["P", 0.3537, 0.1255, 0.3893], ["O", 0.5874, 0.2788, 0.478], ["O", 0.8597, 0.8618, 0.2494], ["O", 0.369, 0.2529, 0.3673], ["O", 0.131, 0.3442, 0.6151], ["O", 0.4001, 0.8851, 0.7442], ["O", 0.7532, 0.0349, 0.8249], ["Ta", 0.7955, 0.0764, 0.3533], ["P", 0.9062, 0.5597, 0.6559], ["P", 0.0649, 0.3021, 0.4236], ["O", 0.3477, 0.1062, 0.714], ["O", 0.9783, 0.1944, 0.3875], ["O", 0.4948, 0.1303, 0.3929], ["O", 0.655, 0.1187, 0.6624], ["O", 0.6922, 0.441, 0.5539], ["O", 0.2133, 0.7749, 0.5543], ["Ta", 0.4444, 0.9743, 0.3345], ["O", 0.344, 0.6003, 0.3553], ["O", 0.1984, 0.7207, 0.8035], ["O", 0.221, 0.6715, 0.7053], ["P", 0.4545, 0.201, 0.7561], ["O", 0.0508, 0.8563, 0.895], ["O", 0.8345, 0.8063, 0.4696], ["O", 0.1096, 0.9067, 0.643], ["O", 0.9956, 0.1092, 0.2431], ["O", 0.3543, 0.8819, 0.4742], ["O", 0.6583, 0.8628, 0.8975], ["O", 0.7904, 0.9571, 0.4158], ["O", 0.2426, 0.209, 0.2465], ["O", 0.5451, 0.9807, 0.5923], ["O", 0.3669, 0.2439, 0.7883], ["P", 0.0591, 0.29, 0.7583], ["Ta", 0.0221, 0.5727, 0.4153], ["P", 0.2722, 0.7577, 0.5026], ["P", 0.2543, 0.6524, 0.3341], ["O", 0.5013, 0.0785, 0.2833], ["O", 0.0585, 0.4233, 0.7678], ["O", 0.8616, 0.4292, 0.4453], ["O", 0.2903, 0.1044, 0.4427], ["O", 0.4534, 0.7827, 0.6716], ["O", 0.6019, 0.97, 0.3547], ["O", 0.9855, 0.1025, 0.6471], ["O", 0.5786, 0.3098, 0.7343], ["P", 0.8869, 0.9938, 0.2743], ["O", 0.1477, 0.2766, 0.7971], ["Ta", 0.6396, 0.4707, 0.3065], ["P", 0.856, 0.6821, 0.4766], ["Ta", 0.195, 0.0993, 0.5026], ["O", 0.1176, 0.91, 0.5024], ["O", 0.762, 0.0126, 0.2791], ["O", 0.3443, 0.7882, 0.3064], ["P", 0.778, 0.3872, 0.5734], ["P", 0.5823, 0.1196, 0.6121], ["Ta", 0.6885, 0.2934, 0.4194], ["O", 0.2348, 0.2068, 0.6502], ["O", 0.861, 0.2527, 0.3178], ["O", 0.7916, 0.4255, 0.6318], ["O", 0.2351, 0.0372, 0.5717], ["O", 0.9204, 0.0016, 0.3311], ["O", 0.4729, 0.544, 0.5272], ["P", 0.3203, 0.3489, 0.2661], ["O", 0.7621, 0.4155, 0.2739], ["O", 0.92, 0.1653, 0.7536], ["O", 0.361, 0.262, 0.5243], ["O", 0.6732, 0.3935, 0.368], ["O", 0.4985, 0.8829, 0.8358], ["O", 0.832, 0.6215, 0.688], ["O", 0.728, 0.9448, 0.7121], ["O", 0.4755, 0.396, 0.2658], ["O", 0.2011, 0.3093, 0.4289], ["O", 0.4738, 0.1031, 0.7927], ["P", 0.6341, 0.8954, 0.8437], ["O", 0.3677, 0.696, 0.5221], ["O", 0.747, 0.1745, 0.4062], ["O", 0.7476, 0.6408, 0.2931], ["O", 0.0607, 0.7687, 0.727], ["O", 0.9932, 0.2757, 0.477], ["O", 0.3078, 0.4569, 0.2324], ["O", 0.7237, 0.8949, 0.611], ["P", 0.9093, 0.705, 0.7386], ["O", 0.9464, 0.5329, 0.3505], ["O", 0.3251, 0.9286, 0.8856], ["O", 0.3235, 0.8991, 0.6572], ["O", 0.0249, 0.0452, 0.4572], ["O", 0.1464, 0.5494, 0.2985], ["P", 0.1178, 0.2362, 0.652], ["O", 0.2133, 0.9717, 0.8036], ["O", 0.1469, 0.6398, 0.4771], ["O", 0.2751, 0.3682, 0.3193], ["P", 0.3615, 0.562, 0.5029], ["O", 0.4633, 0.4118, 0.4409], ["O", 0.7144, 0.5647, 0.4722], ["O", 0.4719, 0.1531, 0.6195], ["O", 0.9144, 0.4162, 0.5532], ["O", 0.9819, 0.4097, 0.227], ["O", 0.8819, 0.1831, 0.5774], ["O", 0.9726, 0.5099, 0.6921], ["O", 0.3682, 0.5672, 0.4462], ["O", 0.9908, 0.6557, 0.6158], ["O", 0.8494, 0.7927, 0.7491], ["Ta", 0.5308, 0.4037, 0.5001], ["Ta", 0.8278, 0.962, 0.7741], ["O", 0.5355, 0.523, 0.3544], ["Ta", 0.081, 0.8313, 0.5694], ["O", 0.2036, 0.142, 0.8825], ["H", 0.8108, 0.7726, 0.2689], ["H", 0.2552, 0.4918, 0.2488], ["H", 0.0993, 0.1437, 0.2461], ["H", 0.0646, 0.4645, 0.2083], ["H", 0.0624, 0.9425, 0.9054], ["H", 0.9607, 0.8075, 0.883], ["H", 0.2463, 0.927, 0.9003], ["H", 0.6468, 0.91, 0.9269]]}, "definitions": "The barrier for holes is the channel's valence edge less the insulator's, and that for electrons is the insulator's conduction edge less the channel's. By our own rule, the glass's valence edge passes over one filled level for every 20 anions, which in oxides usually puts it 0.2 to 0.7 eV under the highest, and with nitrogen can put it further. Its conduction edge passes over up to as many empty levels that are spread over fewer than ten atoms.", "run_times": ["r²SCAN and HSE06 on the channel in our DFT code, 2 runs (3 to 12 atoms): 24 to 45 s each on 16 vCPUs (AMD EPYC, Intel Xeon).", "melt, quench and vibrations of the glass with PET-MAD, 6 runs (105 atoms): 805 to 1,474 s each on 4 vCPUs (AMD EPYC, Intel Xeon).", "r²SCAN relaxation of the glass in our DFT code, 6 runs (105 atoms): 225 to 546 s each on 16 vCPUs (AMD EPYC, Intel Xeon).", "levels of the glass in our DFT code, once with HSE06 and twice with dielectric-dependent PBE0, 6 runs (105 atoms): 241 to 330 s each on 16 vCPUs (AMD EPYC).", "melt and quench of the film with PET-MAD, 16 runs (138 atoms): 1,509 to 2,746 s each on 4 vCPUs (AMD EPYC).", "relaxation of the sheet on the film with PET-MAD and D3, 16 runs (174 atoms): 357 to 805 s each on 4 vCPUs (AMD EPYC, Intel Xeon).", "r²SCAN+rVV10 relaxation of the stack in our DFT code, 16 runs (174 atoms): 94 to 498 s each on 16 vCPUs (AMD EPYC, Intel Xeon)."]}